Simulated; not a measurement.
{"formula": "LaRhO3", "space_group": "Pnma", "property": "point defect", "of": {"defect": "Ni on Rh's site"}, "method": {"name": "r²SCAN supercell at one k-point, searched from several starting structures in PBEsol, corrected for its size, and set against HSE06's band edges", "program": "VASP 6.6.1, with our DFT code for the band edges and the permittivity, and pydefect 0.10.1 for the correction", "known_error": "Twenty-nine levels of Ti to Cu, nearly all in tetrahedral semiconductors, were 0.2 eV from measured ones on average, but both in gaps of over 3.5 eV were 0.8 too high; formation energies were 0.5 eV off for Schottky and Frenkel pairs, nearly all in halides, and a like calculation of neutral oxygen vacancies was 0.8 eV off."}, "notes": ["Charges from +1 to −3 were calculated, in a supercell of 80 atoms whose images lie 11.0 Å apart. There, at one mean-value k-point, away from Γ, VASP relaxed 25 defect structures with PBEsol, and then, with r²SCAN, the best at each charge that the defect held. A relaxation stops, often at its first step in the second functional, once it is predicted to gain under 4 meV more in the first or 8 meV in the second, and that gain is counted. One that runs out of steps may have up to 50 meV left. The size correction (after Kumagai and Oba) uses a static permittivity of 21 to 22 by axis.", "Only the nearest neighbours are listed, so longer bonds may be left out."], "caution": "Some of these results are doubtful; see the notes after them.", "values": {"stable_charges": null, "transition_levels": null, "formation_energy_with_fermi_level_at_valence_band_top_eV": null, "formation_energy_with_fermi_level_in_mid_gap_eV": null}, "structure": {"cell": {"a": 5.751, "b": 7.904, "c": 5.516}, "sites": [["La", "4c", 0.0616, 0.25, 0.4843], ["Rh", "4a", 0, 0, 0], ["O", "4c", 0.4759, 0.25, 0.5966], ["O", "8d", 0.2004, 0.5493, 0.6951]], "relaxed_in": "r²SCAN", "starting_structure": "a measured one from the Crystallography Open Database"}, "ground_state": {"method": "r²SCAN", "program": "our DFT code", "energy_above_hull_meV_per_atom": 0, "magnetic_order": "none"}, "notes_on_the_results": {"notes": ["The band edges are HSE06's, by our DFT code, 2.1 eV apart. Aligned by the mean electrostatic potential, HSE06's valence-band top lies 1.00 eV below r²SCAN's, and its conduction-band bottom 0.32 eV above r²SCAN's, whose gap is 0.81 eV with the supercell's settings. Unless it is said below, a deep level stays put while those edges move, so its depth changes by that edge's shift.", "The defect's levels aren't settled, since at a charge of −3 a run didn't finish or didn't settle.", "The study goes on without counting those runs of the defect, so none of the numbers below is settled. As the Fermi level rises through the gap, the defect's charge goes from +1 to −1. (+1/−1) isn't settled: at a charge of 0, a further hole may well be held like the one before it, but this method can't show by how much. Whatever that state's energy, the charges +1 and −1 cross 0.45 eV above the valence-band top and 1.68 eV below the conduction-band bottom, so the acceptor level is at least that deep. The charge of +1 may not be stable at all, since the state at a charge of 0 may lie lower.", "At a charge of −1, with two unpaired electrons and 78% of the atoms' spin on one Ni, it has 6 O at 2.03 to 2.08 Å, where Rh had 6 O at 2.07 Å. At a charge of +1, it has 6 O at 1.97 to 2.06 Å, where Rh had 6 O at 2.07 Å.", "Formation energy, not settled: −0.31 eV with the Fermi level in mid-gap (−0.14 eV at the valence-band top and −1.37 eV at the conduction-band bottom), under the conditions of growth that favour the defect most, with chemical potentials, counted from the elements at 0 K, of −1.23 eV for Ni and −0.74 eV for Rh, in equilibrium with solid LaNiO₃ from the Materials Project. Where the energy is below zero, the defect would form until it had moved the Fermi level.", "At a charge of −3 at least one starting structure didn't settle, or rearranged the whole cell, and is left out. Where Ni has a partly filled d or f shell, its levels are less sure, since r²SCAN misplaces such a shell. At a charge of +1 a state with two unpaired electrons lay lowest in PBEsol, but had some of its charge in a band. So the one that was kept, with no unpaired electrons, may be an excited state, and that charge more stable than it seems. At a charge of −3 a state with four unpaired electrons lay lowest in PBEsol, but had some of its charge in a band. So the one that was kept, with no unpaired electrons, may be an excited state, and that charge more stable than it seems.", "The remaining notes are on the crystal's structure and ground state.", "Learned potentials relaxed some other structures of this formula and put them higher, and DFT didn't calculate them, so one may still be lower.", "In our tests on compounds of Rh, Ir, Pd, Pt or Au with oxygen or a halogen, so narrow a gap in r²SCAN was typically 45 to 65% narrower than HSE06's, which may itself be too wide."]}, "run_times": {"this_property": ["Our DFT code, r²SCAN single point (20 atoms, 36 k-points): 9 s on 4 vCPUs (AMD EPYC).", "Our DFT code, HSE06 single point with band energies (20 atoms, 64 k-points, bands at 1 k-point): 3.4 min on 16 vCPUs (AMD EPYC).", "Our DFT code, r²SCAN single point with band energies (20 atoms, 90 k-points, bands at 4 k-points): 16 s on 4 vCPUs (AMD EPYC).", "Our DFT code, r²SCAN DFPT Γ-point phonons, permittivity and Born charges with their ground state (20 atoms, 96 k-points, further k-points of its own for the field's response): 2.0 min on 16 vCPUs (AMD EPYC).", "pydefect, finite-size charge corrections, 25 runs: 2 to 3 s each on 4 vCPUs (AMD EPYC), summing to 62 s.", "Its runs, timed or not, include those on the perfect crystal, and any on an element, but not those behind its hull of competing phases."]}}